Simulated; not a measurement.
{"material": "amorphous Hf₇₄Al₂₆ oxide", "family": "amorphous high-κ oxides", "design": {"base": "Hf", "second": "Al", "second_percent": 26, "third": null, "third_percent": 0, "fourth": null, "fourth_percent": 0, "nitrogen": 0}, "nominal_atomic_percent": {"Al": 9.06, "Hf": 25.78, "O": 65.16}, "method": "One cell of this glass, which learned potentials quenched from the melt and DFT then relaxed. One cell's values scatter about the glass's. Springs kept the hot anions from pairing. So fast a quench leaves more disorder than a real glass has, and the composition may really crystallise or unmix. VASP then calculated the cells in r²SCAN+rVV10 at one k-point, without spin. A cell counts as relaxed if no force is over 0.15 eV/Å. A learned potential proposes how the ions follow a strain or a field, and directions in which it slides are pinned. That can leave one cell's modulus a fifth too high. The moduli are Voigt's averages, an upper bound. Neighbours are counted within 1.32 times the cation's usual distance to its three nearest anions, and their means are over the cations. The mean bond length averages each kind of bond's median. The formation energy is from the elements' crystals and molecules, whose runs had their own cutoff and k-meshes, with no correction. The electrons' responses are plain r²SCAN's. The spectrum is of independent electrons on a finer mesh, with the empty bands raised by HSE06's shift. Tauc's line is fitted where α is 30,000 to 200,000 per cm, and no gap is given where it ends well below the cells' lowest transitions. The index is at 633 nm, from ε∞ in a finite field, with that spectrum's dispersion.", "check_against_measurements": {"summary": "Against measurements on dense films and bulk glasses of oxides and oxynitrides, this method's mean error, and its root-mean-square error in a change, were: density 1% low and 5% (45 cases); Young's modulus 18% low and 21% (29 cases); index 1% high and 3% (34 cases); dielectric constant κ 3% low and 37% (76 cases); Tauc gap 13% low and 23% (31 cases, and 1 with no value). Over amorphous materials of all sorts, they were 1% high and 2% for 50 bond lengths, and 1% high and 13% for 53 coordination numbers. No formation energy or thermal conductivity was compared.", "properties": {"density": {"bar": "met", "least_change_taken_as_resolved": "12%"}, "Young's modulus": {"bar": "missed, with an error in a change of 21% (23% among films), against a bar of 11% and 64% for predicting no change", "least_change_taken_as_resolved": "26%"}, "refractive index": {"bar": "missed, with an error in a change of 4.1% among films, against a bar of 3.5% and 19% for predicting no change", "least_change_taken_as_resolved": "7%"}, "dielectric constant κ": {"bar": "missed, with an error in a change of 37% (45% among films), against a bar of 15% and 90% for predicting no change", "least_change_taken_as_resolved": "57%"}, "Tauc gap": {"bar": "missed, with an error in a change of 23%, against a bar of 9% and 39% for predicting no change", "least_change_taken_as_resolved": "26%"}, "mean bond length": {"bar": "missed, with an error in a change of 2.7% among films, against a bar of 2% and 22% for predicting no change", "least_change_taken_as_resolved": "4%"}, "mean coordination number": {"bar": "missed, with an error in a change of 13% (15% among films), against a bar of 10% and 69% for predicting no change", "least_change_taken_as_resolved": "17%"}}}, "atoms_in_the_cell": {"Al": 8, "Hf": 26, "O": 64}, "density_g_per_cm3": 8.462, "youngs_modulus_gpa": 168.529, "mean_coordination": 6.235, "mean_bond_length_angstrom": 2.065, "formation_energy_ev_per_atom": -3.622, "static_dielectric_constant": 15.848, "refractive_index": 2.027, "tauc_gap_ev": 5.507, "bulk_modulus_gpa": 139.437, "shear_modulus_gpa": 64.89, "electronic_dielectric_constant": 3.999, "hse06_gap_between_levels_at_gamma_ev": 5.388, "failures": [], "structure_from_the_learned_potential": {"cubic_cell_side_angstrom": 10.531, "positions_angstrom": {"Al": [[7.264, 6.207, 8.396], [2.252, 7.189, 10.346], [5.376, 8.457, 7.117], [1.637, 5.708, 8.189], [3.482, 1.201, 0.622], [6.06, 0.214, 2.039], [7.695, 5.282, 0.63], [3.536, 4.115, 3.759]], "Hf": [[9.712, 8.671, 9.86], [6.712, 2.583, 0.399], [9.242, 5.239, 5.785], [1.693, 8.696, 7.763], [5.076, 8.297, 10.068], [4.205, 2.93, 7.86], [4.996, 5.932, 1.925], [10.431, 6.63, 2.331], [9.004, 0.161, 2.642], [5.957, 5.287, 5.366], [0.163, 8.983, 4.772], [7.714, 7.952, 1.842], [2.434, 9.082, 2.372], [3.016, 0.414, 5.773], [1.333, 1.253, 8.718], [9.045, 3.842, 3.023], [5.706, 8.855, 4.346], [8.602, 8.365, 6.936], [9.256, 3.332, 8.723], [1.351, 1.48, 3.344], [6.917, 0.606, 8.331], [9.363, 1.587, 5.774], [1.782, 3.857, 0.642], [1.571, 3.707, 6.047], [2.978, 7.054, 5.028], [6.157, 1.885, 4.939]], "O": [[9.74, 7.284, 5.672], [2.362, 5.105, 4.88], [0.252, 4.874, 7.323], [4.705, 1.611, 6.398], [10.039, 1.962, 2.626], [0.841, 0.76, 5.257], [8.565, 3.544, 6.899], [10.113, 5.382, 3.953], [2.199, 2.025, 1.551], [2.591, 2.709, 4.414], [10.343, 3.25, 5.053], [6.521, 6.813, 0.476], [8.394, 3.62, 1.046], [8.102, 1.895, 9.481], [0.529, 3.004, 9.729], [10.401, 9.298, 6.925], [3.292, 10.003, 0.83], [0.367, 4.632, 1.7], [7.7, 4.669, 4.532], [7.833, 4.856, 9.383], [2.065, 8.959, 5.649], [4.503, 9.547, 5.942], [6.059, 9.344, 0.915], [2.613, 10.449, 7.747], [1.271, 7.8, 1.144], [8.897, 9.602, 0.92], [3.358, 4.491, 1.988], [2.786, 4.409, 7.634], [2.347, 2.118, 7.013], [6.87, 8.846, 6.107], [7.53, 6.165, 6.632], [4.971, 7.137, 5.837], [9.278, 7.118, 0.583], [1.383, 7.536, 3.684], [5.463, 0.434, 3.789], [6.008, 4.423, 1.008], [7.401, 1.129, 6.506], [7.214, 9.588, 3.063], [4.441, 5.711, 3.901], [8.36, 9.768, 8.593], [0.8, 7.306, 9.05], [10.216, 1.753, 7.651], [3.906, 8.295, 3.516], [2.177, 5.438, 9.938], [9.37, 8.172, 3.142], [9.121, 10.313, 4.733], [2.851, 0.144, 3.659], [0.57, 10.084, 2.813], [5.682, 2.173, 9.102], [6.268, 7.211, 3.145], [5.809, 7.213, 8.444], [5.49, 9.692, 8.521], [3.22, 8.157, 9.175], [0.704, 10.008, 9.437], [5.095, 1.507, 1.193], [3.849, 7.156, 0.856], [7.477, 1.228, 1.694], [8.329, 5.777, 2.231], [2.257, 6.874, 6.955], [5.21, 3.487, 4.273], [8.643, 7.312, 8.607], [8.035, 2.168, 4.181], [5.448, 4.228, 6.927], [3.046, 2.099, 9.652]]}}, "structure_relaxed_by_dft": {"cubic_cell_side_angstrom": 10.489, "positions_angstrom": {"Al": [[7.195, 6.174, 8.345], [2.205, 7.178, 10.284], [5.322, 8.432, 7.129], [1.622, 5.679, 8.148], [3.503, 1.19, 0.603], [6.043, 0.255, 2.062], [7.727, 5.329, 0.633], [3.515, 4.085, 3.755]], "Hf": [[9.689, 8.579, 9.848], [6.714, 2.618, 0.39], [9.205, 5.211, 5.762], [1.66, 8.662, 7.69], [5.005, 8.315, 10.07], [4.212, 2.929, 7.828], [4.949, 5.924, 1.93], [10.363, 6.574, 2.307], [8.974, 0.166, 2.623], [5.937, 5.301, 5.316], [0.154, 8.915, 4.724], [7.646, 7.914, 1.89], [2.444, 8.996, 2.318], [3.02, 0.432, 5.717], [1.35, 1.237, 8.682], [9.021, 3.811, 3.017], [5.672, 8.836, 4.361], [8.555, 8.337, 6.915], [9.239, 3.346, 8.685], [1.365, 1.445, 3.295], [6.912, 0.61, 8.305], [9.352, 1.56, 5.75], [1.794, 3.835, 0.621], [1.546, 3.644, 6.036], [2.953, 7.001, 4.992], [6.173, 1.917, 4.942]], "O": [[9.718, 7.248, 5.657], [2.328, 5.042, 4.859], [0.218, 4.828, 7.322], [4.731, 1.602, 6.389], [10.026, 1.95, 2.585], [0.86, 0.789, 5.226], [8.501, 3.519, 6.874], [10.083, 5.359, 3.942], [2.212, 2.0, 1.521], [2.609, 2.65, 4.407], [10.276, 3.255, 5.024], [6.426, 6.812, 0.523], [8.405, 3.639, 1.024], [8.099, 1.89, 9.429], [0.543, 2.982, 9.7], [10.341, 9.292, 6.852], [3.317, 9.941, 0.759], [0.384, 4.612, 1.688], [7.667, 4.591, 4.535], [7.76, 4.833, 9.345], [2.051, 8.91, 5.587], [4.47, 9.52, 5.946], [6.004, 9.316, 0.985], [2.602, 10.395, 7.684], [1.134, 7.834, 1.044], [8.855, 9.501, 0.929], [3.349, 4.466, 1.978], [2.752, 4.375, 7.602], [2.387, 2.092, 6.985], [6.82, 8.831, 6.115], [7.493, 6.175, 6.583], [4.926, 7.122, 5.836], [9.139, 6.964, 0.553], [1.403, 7.475, 3.59], [5.44, 0.476, 3.812], [6.01, 4.43, 1.059], [7.413, 1.113, 6.48], [7.187, 9.574, 3.09], [4.385, 5.703, 3.893], [8.349, 9.723, 8.563], [0.774, 7.244, 8.981], [10.234, 1.793, 7.592], [3.905, 8.256, 3.507], [2.184, 5.424, 9.898], [9.329, 8.121, 3.134], [9.106, 10.263, 4.69], [2.854, 0.102, 3.592], [0.58, 10.025, 2.781], [5.683, 2.191, 9.066], [6.251, 7.156, 3.226], [5.762, 7.201, 8.445], [5.46, 9.68, 8.532], [3.187, 8.11, 9.109], [0.693, 9.947, 9.363], [5.092, 1.537, 1.202], [3.73, 7.194, 0.93], [7.473, 1.224, 1.651], [8.276, 5.752, 2.293], [2.214, 6.827, 6.896], [5.187, 3.498, 4.267], [8.595, 7.266, 8.575], [8.035, 2.114, 4.123], [5.435, 4.254, 6.897], [3.061, 2.101, 9.606]]}}, "run_times": ["melt and quench on the learned potential PET-MAD-S 1.6, 3 runs (98 to 103 atoms): 4,711 to 4,834 s each on 4 vCPUs (AMD EPYC).", "r²SCAN+rVV10 relaxation in VASP, 6 runs (98 to 103 atoms): 224 to 600 s each on 16 vCPUs (AMD EPYC, Intel Xeon).", "r²SCAN response to a field in VASP, 4 runs (98 to 103 atoms): 670 to 1,364 s each on 16 vCPUs (AMD EPYC, Intel Xeon).", "r²SCAN+rVV10 force constants in VASP, 4 runs (98 to 103 atoms): 577 to 830 s each on 16 vCPUs (AMD EPYC).", "r²SCAN+rVV10 elastic constants in VASP, 6 runs (98 to 103 atoms): 756 to 1,258 s each on 16 vCPUs (AMD EPYC, Intel Xeon).", "HSE06 levels in VASP, 4 runs (98 to 103 atoms): 179 to 325 s each on 16 vCPUs (AMD EPYC, Intel Xeon).", "r²SCAN optical spectrum in VASP, 4 runs (98 to 103 atoms): 541 to 882 s each on 16 vCPUs (AMD EPYC, Intel Xeon).", "melt and quench on the learned potential PET-MAD-S 1.6 (with VASP's single points, to correct its pressure), 3 runs (98 to 103 atoms): 3,631 to 7,886 s each on 4 vCPUs (AMD EPYC, Intel Xeon)."]}